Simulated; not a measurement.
{"formula": "Mn4ZnInC2", "space_group": "P-6m2", "property": "orbital make-up of the electronic states", "method": {"name": "r²SCAN, with Löwdin's projections of the states", "program": "our DFT code", "known_error": "In our tests on 61 crystals, our DFT code and VASP agreed within 0.05 eV on a centre and 1 point on a share nine times in ten, but another choice of orbitals often changes a share by 10 to 60% of itself, and typically moves a centre by 0.1 eV, or by 0.3 for an early metal's d and 0.7 for a metal's p."}, "notes": ["Our DFT code projects the states on free atoms' orbitals, made orthogonal by Löwdin's method, and our own script averages over energy, so counts and shares are approximate.", "A shell's centre is the mean energy of the middle 80% of its filled states, over all its element's atoms, and its marks are the means around their 10% and 90% points. Its count includes its share of the bonds, so a formally empty shell has one too.", "In our tests against measurement (in arXiv:1505.05245 and arXiv:2007.11150), r²SCAN put the d states of Zn and Cd 1.6 to 3.2 eV too high.", "Energies are from the Fermi level, and states are counted down to −12 eV, or −17 for Zn 3d, In 5s, In 5p and C 2p. A shell may have gaps between its marks, so its centre is a mean and needn't be a level. Weight in a distant band can pull a mark far out, and the centre too.", "Densities of states are of both spins, and are converged to about 5%, except beside narrow peaks and in dips. Those at the Fermi level are averaged over about 0.1 eV, so beside a steep edge they take in its tail.", "The rest of the states lies in shells that aren't named, such as most elements' outer s, or in no orbital, as between the atoms. Most metals' empty p shells aren't projected on, so their neighbours' counts and shares take in part of that weight.", "These states are calculated without spin–orbit coupling, which would split In 5p.", "The remaining notes are on the crystal's structure and ground state.", "r²SCAN can give a metal moments that are too large, or that the real one lacks, and can choose the wrong order."], "structure": {"cell": {"a": 2.95, "c": 12.952}, "sites": [["Mn", "2g", 0, 0, 0.3223], ["Mn", "2h", "1/3", "2/3", 0.1618], ["Zn", "1a", 0, 0, 0], ["In", "1d", "1/3", "2/3", 0.5], ["C", "2i", "2/3", "1/3", 0.2417]], "relaxed_in": "r²SCAN", "starting_structure": "a calculated one from the Open Quantum Materials Database"}, "values": {"filled_shells": {"Mn 3d": {"electrons_per_atom": 5.6, "centre_eV": -2.94, "lower_mark_eV": -5.6, "upper_mark_eV": -1.1}, "Zn 3d": {"electrons_per_atom": 10.0, "centre_eV": -7.16, "lower_mark_eV": -7.5, "upper_mark_eV": -6.8}, "In 5s": {"electrons_per_atom": 1.1, "centre_eV": -6.55, "lower_mark_eV": -10.2, "upper_mark_eV": -2.4}, "In 5p": {"electrons_per_atom": 2.4, "centre_eV": -4.23, "lower_mark_eV": null, "upper_mark_eV": -1.2}, "C 2p": {"electrons_per_atom": 3.4, "centre_eV": -5.29, "lower_mark_eV": -7.1, "upper_mark_eV": -3.1}}, "states_at_the_fermi_level_per_eV_per_atom": 0.28, "mean_states_per_eV_per_atom_in_ranges_from_the_fermi_level": {"−1.5 to 0 eV": 0.42, "−0.3 to 0 eV": 0.29, "0 to 0.3 eV": 0.4, "0 to 1.5 eV": 0.57}, "shares_at_the_fermi_level_percent": {"Mn 3d": 76, "C 2p": 5, "In 5p": 5, "In 5s": 1, "the rest": 13}, "states_at_the_fermi_level_per_eV_per_atom_of_its_element": {"Mn 3d": 0.42, "Zn 3d": 0.008, "In 5s": 0.023, "In 5p": 0.11, "C 2p": 0.061}}, "ground_state": {"method": "r²SCAN", "program": "our DFT code", "energy_above_hull_meV_per_atom": 39, "magnetic_order": "antiferromagnetic"}, "notes_on_the_results": {"notes": ["Part of In 5p lies far down, among the s bands, which pull its lower mark down to −8.9 eV, so that isn't given as a value.", "Within 1.5 eV of the Fermi level the density of states, per eV and atom and averaged over about 0.1 eV, is highest (0.92) at +0.70 eV. It stays above half of that from +0.23 to +1.18 eV. Within 1.5 eV of the Fermi level it is lowest (0.28) at −0.05 eV."]}, "run_times": {"this_property": ["Our DFT code, r²SCAN single point with density of states (8 atoms, 588 k-points, 3,380-point k-mesh for the density of states, spin-polarised): 45 s on 16 vCPUs (AMD EPYC)."]}}